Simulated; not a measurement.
{"formula": "CsPaV2O7", "space_group": "P4/mmm", "property": "Bader charges", "method": {"name": "r²SCAN, with Bader's analysis of the density", "program": "our DFT code", "known_error": "In our tests on over 100 crystals, our DFT code's and VASP's mean charges of an element differed by 0.01 e in the median, and by about 0.3 e at most, in perchlorates, where our DFT code's match a calculation with all the electrons."}, "notes": ["Sites are numbered by element in the order of the structure's list, and are given only where an element's atoms differ by 0.05 e or more.", "A Bader charge is not an oxidation state: in a salt it's usually smaller, and in an alloy it also counts how the atoms share the space.", "Our own script averages the atoms' charges, and gives any maximum of the density on a bond between two like atoms of a non-metal or metalloid to those atoms.", "The values leave out spin–orbit coupling.", "The remaining notes are on the crystal's structure and ground state.", "Few compounds of Pa have been made, so a missing competing phase is likelier than usual.", "r²SCAN can choose the wrong magnetic order, or give one to a crystal that really has none."], "caution": "The crystal's structure or ground state is in some doubt; see the notes after the results.", "values": {"mean_charges_e": {"Cs": 0.9, "Pa": 2.93, "V": 2.15, "O": -1.16}, "charges_of_unlike_sites_e": {"O1": -1.24, "O2": -1.02, "O3": -1.21}, "mean_basin_volumes_Å3": {"Cs": 32.2, "Pa": 14.8, "V": 7.2, "O": 13.0}}, "structure": {"cell": {"a": 3.754, "c": 10.808}, "sites": [["Cs", "1a", 0, 0, 0], ["Pa", "1b", 0, 0, 0.5], ["V", "2h", 0.5, 0.5, 0.3053], ["O", "1d", 0.5, 0.5, 0.5], ["O", "2h", 0.5, 0.5, 0.1535], ["O", "4i", 0, 0.5, 0.3558]], "relaxed_in": "r²SCAN", "starting_structure": "a calculated one from the Alexandria database"}, "ground_state": {"method": "r²SCAN", "program": "our DFT code", "energy_above_hull_meV_per_atom": 89, "magnetic_order": "antiferromagnetic"}, "notes_on_the_results": {"notes": ["The remaining notes are on the crystal's structure and ground state.", "Without a U, the gap in r²SCAN of a compound with moments on an open d shell can be several times too narrow."]}, "run_times": {"this_property": ["Our DFT code, r²SCAN single point with Bader charges (22 atoms, 147 k-points, spin-polarised): 24 s on 16 vCPUs (Intel Xeon)."]}}